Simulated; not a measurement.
{"formula": "ErCoSi", "space_group": "Pnma", "property": "surface energy and work function", "of": {"face": "(1 0 1)", "termination": "Er, with ErSi at 0.15 Å beneath it as cut"}, "method": {"name": "r²SCAN on a slab", "program": "our DFT code", "known_error": "In our r²SCAN tests on four faces of Fe and Ni, work functions were 0.25 to 1.0 eV too low, and Fe's mean surface energy matched measurement; other magnets' are untested."}, "notes": ["The slab was started in the crystal's magnetic order, and no other was tried at the face.", "The surface stress is rough: in our test on one face of a metal, it went from 0.8 to 1.9 N/m with the mesh and the thickness.", "The moments are sizes, for each element's outermost atoms, however deep those lie. Each is within a sphere whose radius is about 0.4 of its atom's shortest bond, so a change in that bond at the face changes the value by that alone.", "The cut breaks 14.9 Er–Co (2.86 to 3.36 Å), 14.9 Er–Er (3.38 to 3.49 Å), 14.9 Er–Si (2.91 to 3.00 Å) and 5.0 Co–Si (2.47 Å) bonds per nm², for the two new faces together.", "The slab is bare and stoichiometric. A learned potential (PET-OMat) chose its cut and starting positions, from which r²SCAN relaxed it. A reconstruction may have been missed, and no other thickness was tried.", "The remaining notes are on the crystal's structure and ground state.", "A real form can lie above another if it is made at high pressure or temperature. DFT can also misrank two forms, as r²SCAN puts rutile above anatase, and hcp Co above bcc.", "Er is calculated as trivalent, with its 4f electrons held in the core, so their moment and levels are left out. Its PAW file is pslibrary's, regenerated with an added f projector that was set by agreement with VASP.", "r²SCAN puts the magnetic metals Cr, Fe and Co too low in energy beside many of their compounds, so one that has been made can seem unstable, most of all where that element is among its competing phases.", "r²SCAN can give a metal moments that are too large, or that the real one lacks, and can choose the wrong order."], "caution": "The crystal's structure or ground state is in some doubt; see the notes after the results.", "values": {"surface_energy_J_per_m2": 1.31, "work_function_eV": 2.96, "tensile_surface_stress_averaged_over_directions_N_per_m": 1.8, "outer_atoms_move_out_from_slab_middle_A": {"Er": -0.07}, "moment_within_spheres_of_topmost_atoms_μB": {"Co": 0.37}, "their_moment_within_spheres_in_the_crystal_μB": {"Co": 0.96}}, "structure": {"cell": {"a": 6.807, "b": 4.165, "c": 6.856}, "sites": [["Er", "4c", 0.019, 0.25, 0.1929], ["Co", "4c", 0.3473, 0.25, 0.9322], ["Si", "4c", 0.1957, 0.25, 0.6042]], "relaxed_in": "r²SCAN", "starting_structure": "a calculated one from the Materials Project", "slab": {"atoms": 36, "thickness_A": 14.5, "surface_cell": {"a": 4.17, "b": 9.66, "gamma": 90.0}}}, "ground_state": {"method": "r²SCAN", "program": "our DFT code", "energy_above_hull_meV_per_atom": 17, "magnetic_order_without_4f_moments": "antiferromagnetic"}, "notes_on_the_results": {"notes": ["The remaining notes are on the crystal's structure and ground state.", "The crystal lies 17 meV per atom above another structure of this formula, one built by analogy with a form of TbCoSi, in space group P4/nmm."]}, "run_times": {"this_property": ["The learned potential PET-OMat, first guess at the structure, which DFT may not use (12 atoms): 8 s on 4 vCPUs (AMD EPYC).", "The learned potential PET-OMat, screening and relaxations of candidate slabs, 3 runs (at most 96 atoms): from 35 s (1 face) to 3.5 min (14 faces) on 16 vCPUs (AMD EPYC), summing to 5.0 min.", "Our DFT code, r²SCAN relaxation in a fixed cell, 6 runs (spin-polarised, cell with vacuum): from 60 s to 3.2 min (both of those: 24 atoms, 54 k-points, 5 steps) on 16 vCPUs (AMD EPYC), summing to 13 min.", "Our DFT code, r²SCAN single point, 8 runs (spin-polarised): from 48 s (12 atoms, 1,040 k-points) to 3.7 min (24 atoms, 104 k-points, cell with vacuum) on 16 vCPUs (AMD EPYC), summing to 16 min.", "Together these used 9.0 vCPU-hours.", "These runs were for 5 cuts of its faces together."]}}